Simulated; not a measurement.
{"material": "Sr₀.₅Ca₀.₅SnO₃/KTaO₃ on SrTiO₃(001)", "family": "junctions of perovskite oxides", "design": {"substrate": "SrTiO3", "face": "001", "first": "Sr0.5Ca0.5SnO3", "second": "KTaO3"}, "junction": "Sr₀.₅Ca₀.₅SnO₃/KTaO₃ on SrTiO₃(001)", "structure": "perovskite", "substrate": "SrTiO₃", "face": "(001)", "method": {"program": "dft", "version": "0.2.0 for most permittivities and relaxations of superlattices", "settings": "PAW at 520 eV. Each layer is relaxed in r²SCAN as a strained bulk crystal. Its band edges are those of a dielectric-dependent hybrid, which is PBE0 with its share of exact exchange set once to the inverse of the layer's electronic permittivity in r²SCAN. r²SCAN adds the shifts from a finer k-mesh and from spin–orbit coupling. The potentials at the atoms of an r²SCAN superlattice line up the two layers, whose middles are held while the interfaces relax, and the barriers are the mean of its two interfaces'."}, "check_against_measurements": {"summary": "The barrier for holes was compared with five measured junctions (Schafranek et al., 2011; Treske et al., 2015; Baniecki et al., 2017; Kim et al., 2019; Hoffmann et al., 2026), which are too few for a verdict. Two of the five are photoemission values that their authors think 0.3 and 0.4 eV too small, and two more junctions were left out since laboratories disagree. Its mean error was 0.58 eV in a value, more than the measured values' mean size of 0.34 eV, and 0.43 eV in a change between two junctions, which beats predicting no change (0.73 eV) only through one of the five. Two barriers calculated as 1.1 eV were measured as 0.16 and 0.30 eV, and one calculated as −0.54 eV as 0.15 eV. HSE06, which hadn't been chosen beforehand, did better on the same five, with 0.37 eV in a value and 0.16 eV in a change. The barrier for electrons did worse than predicting no change, with a mean error of 1.2 eV on six junctions, whose values were derived from valence offsets and gaps, or from tunnelling fits that their authors call underestimates (Kim et al., 2017 and 2019; Cho et al., 2021). Alloys and the gaps are unchecked.", "properties": {"barrier for holes": {"bar": "missed, with too few cases, an error in a change of 0.43 eV, against a bar of 0.35 and 0.73 for predicting no change, and an error in a value of 0.58 eV, against a bar of 0.17", "least_change_taken_as_resolved": "0.75 eV"}}, "failed": {"barrier for electrons": "an error in a change of 0.83 eV, against a bar of 0.13 and 0.27 for predicting no change"}}, "warnings": "An alloy is one small ordered cell, the interfaces are undoped, and the atoms don't vibrate. Whether a layer could be grown, or would relax its strain, separate or take another structure, is untested. Each bulk layer keeps a centre of inversion, so a ferroelectric is calculated unpolarised. The superlattice's free planes can polarise. In five junctions with a titanate, barring their moves in the plane changed the r²SCAN line-up by up to 0.05 eV. Relaxed in the DFT code's r²SCAN, eleven alloys' lattice constants lay from 0.1% below to 0.8% above the interpolated ones, so an alloy's strains can be out by that much. Two B cations in equal amounts are in rock-salt order, whose gap may be far from a random alloy's. The layers share an AO plane at one interface and a BO₂ plane at the other, and the barriers are the mean of the two. Those planes leave no charge even where the cations' valences differ, so any electron gas is left out.", "definitions": "The barrier for electrons is the second layer's conduction edge less the first's, and that for holes is the first's valence edge less the second's. Of the four methods, the last is the result, and the only one that the check against measurements speaks of. The substrate only sets the lattice in the plane. Strain is positive under tension, against a lattice that in an alloy is interpolated linearly between calculated ones.", "barriers_from_the_first_layer_into_the_second_eV": {"r²SCAN": {"electrons": -0.612, "holes": 0.04}, "HSE06": {"electrons": -0.49, "holes": -0.074}, "dielectric-dependent hybrid": {"electrons": -0.611, "holes": -0.385}, "that hybrid with spin–orbit coupling": {"electrons": -0.759, "holes": -0.386}}, "calculated_alignment": "straddling (type I)", "layers": [{"material": "Sr₀.₅Ca₀.₅SnO₃", "is_an_ordered_model_of_an_alloy": true, "strains_along_the_cell_vectors_in_the_plane_percent": [-2.37, -2.37], "principal_strains_in_the_plane_percent": [-2.37, -2.37], "strain_along_the_growth_percent": 2.28, "mean_bonds_A": {"Sn–O": 2.047}, "mean_B_O_B_angles_degrees": {"in the plane": 149.7, "across the plane": 155.8}, "electronic_permittivity_r2scan": 3.9, "share_of_exact_exchange": 0.256, "orbitals_of_the_edges_r2scan": {"valence": {"O 2p": 0.991}, "conduction": {"O 2s": 0.253, "O 2p": 0.2, "Sn 5s": 0.42, "Sr 5s": 0.06, "Ca 4s": 0.059}}, "gap_eV": {"r²SCAN": 3.253, "HSE06": 4.205, "dielectric-dependent hybrid": 4.995, "that hybrid with spin–orbit coupling": 4.999}, "structure_before_relaxing_A": {"symbols": ["O", "O", "O", "O", "O", "O", "O", "O", "O", "O", "O", "O", "Sn", "Sn", "Sn", "Sn", "Sr", "Ca", "Sr", "Ca"], "cell": [[5.524, 0.0, 0.0], [0.0, 5.524, 0.0], [0.0, 0.0, 8.116893]], "positions": [[1.2429, 1.5191, -0.202938], [4.0049, 1.2429, 0.202938], [1.5191, 4.2811, -0.202938], [4.2811, 4.0049, 0.202938], [0.276179, 0.0, 2.029223], [2.485821, 2.762, 2.029223], [1.2429, 1.5191, 4.261385], [4.0049, 1.2429, 3.855509], [1.5191, 4.2811, 4.261385], [4.2811, 4.0049, 3.855509], [-0.276179, 0.0, 6.08767], [3.038179, 2.762, 6.08767], [0.0, 0.0, 0.0], [2.762, 2.762, 0.0], [0.0, 0.0, 4.058447], [2.762, 2.762, 4.058447], [2.762, 0.0, 2.029223], [0.0, 2.762, 2.029223], [2.762, 0.0, 6.08767], [0.0, 2.762, 6.08767]]}, "structure_after_relaxing_A": {"symbols": ["O", "O", "O", "O", "O", "O", "O", "O", "O", "O", "O", "O", "Sn", "Sn", "Sn", "Sn", "Sr", "Ca", "Sr", "Ca"], "cell": [[5.524, 0.0, 0.0], [0.0, 5.524, 0.0], [0.0, 0.0, 8.183198]], "positions": [[1.078487, 1.681029, 7.777971], [3.851863, 1.094575, 0.235888], [1.672137, 4.429425, 7.94731], [4.445513, 3.842971, 0.405227], [0.345582, 0.229112, 2.045799], [2.300622, 2.757235, 2.045799], [1.078487, 1.681029, 4.496825], [3.851863, 1.094575, 3.855711], [1.672137, 4.429425, 4.327487], [4.445513, 3.842971, 3.686372], [5.178418, -0.229112, 6.137398], [3.223378, 2.766765, 6.137398], [0.0, 0.0, -0.0], [2.762, 2.762, -0.0], [0.0, 0.0, 4.091599], [2.762, 2.762, 4.091599], [2.805162, -0.191471, 2.045799], [-0.01867, 2.559614, 2.045799], [2.718838, 0.191471, 6.137398], [0.01867, 2.964386, 6.137398]]}}, {"material": "KTaO₃", "is_an_ordered_model_of_an_alloy": false, "strains_along_the_cell_vectors_in_the_plane_percent": [-2.11, -2.11], "principal_strains_in_the_plane_percent": [-2.11, -2.11], "strain_along_the_growth_percent": 0.8, "mean_bonds_A": {"Ta–O": 1.972}, "mean_B_O_B_angles_degrees": {"in the plane": 179.8, "across the plane": 180.0}, "electronic_permittivity_r2scan": 4.86, "share_of_exact_exchange": 0.206, "orbitals_of_the_edges_r2scan": {"valence": {"O 2p": 0.999}, "conduction": {"Ta 5d": 1.0}}, "gap_eV": {"r²SCAN": 2.68, "HSE06": 3.64, "dielectric-dependent hybrid": 3.999, "that hybrid with spin–orbit coupling": 3.854}, "structure_before_relaxing_A": {"symbols": ["O", "O", "O", "O", "O", "O", "O", "O", "O", "O", "O", "O", "Ta", "Ta", "Ta", "Ta", "K", "K", "K", "K"], "cell": [[5.524, 0.0, 0.0], [0.0, 5.524, 0.0], [0.0, 0.0, 8.082705]], "positions": [[1.2429, 1.5191, -0.202078], [4.0049, 1.2429, 0.202078], [1.5191, 4.2811, -0.202078], [4.2811, 4.0049, 0.202078], [0.276186, 0.0, 2.020676], [2.485814, 2.762, 2.020676], [1.2429, 1.5191, 4.24343], [4.0049, 1.2429, 3.839274], [1.5191, 4.2811, 4.24343], [4.2811, 4.0049, 3.839274], [-0.276186, 0.0, 6.062029], [3.038186, 2.762, 6.062029], [0.0, 0.0, 0.0], [2.762, 2.762, 0.0], [0.0, 0.0, 4.041352], [2.762, 2.762, 4.041352], [2.762, 0.0, 2.020676], [0.0, 2.762, 2.020676], [2.762, 0.0, 6.062029], [0.0, 2.762, 6.062029]]}, "structure_after_relaxing_A": {"symbols": ["O", "O", "O", "O", "O", "O", "O", "O", "O", "O", "O", "O", "Ta", "Ta", "Ta", "Ta", "K", "K", "K", "K"], "cell": [[5.524, 0.0, 0.0], [0.0, 5.524, 0.0], [0.0, 0.0, 8.043456]], "positions": [[1.378832, 1.383162, 8.042561], [4.140832, 1.378838, 0.000896], [1.383168, 4.145162, 8.042561], [4.145168, 4.140838, 0.000896], [0.00083, 0.000186, 2.010864], [2.76117, 2.762186, 2.010864], [1.378832, 1.383162, 4.022624], [4.140832, 1.378838, 4.020832], [1.383168, 4.145162, 4.022624], [4.145168, 4.140838, 4.020832], [5.52317, -0.000186, 6.032592], [2.76283, 2.761814, 6.032592], [0.0, 0.0, -0.0], [2.762, 2.762, -0.0], [0.0, 0.0, 4.021728], [2.762, 2.762, 4.021728], [2.761977, -3e-06, 2.010864], [2.3e-05, 2.761997, 2.010864], [2.762023, 3e-06, 6.032592], [-2.3e-05, 2.762003, 6.032592]]}}], "superlattice": {"thicknesses_A": {"KTaO₃": 22.1, "Sr₀.₅Ca₀.₅SnO₃": 26.6}, "atoms_held": [1, 3, 6, 8, 11, 14, 17, 20, 23, 26, 29, 31, 34, 36, 39, 42, 45, 48, 51, 53, 56, 59, 63, 66, 70, 73, 76, 79, 82, 85, 89, 92, 95, 98, 102, 105, 108, 111, 115, 118], "structure_before_relaxing_A": {"symbols": ["O", "O", "O", "O", "O", "O", "O", "O", "O", "O", "O", "O", "O", "O", "O", "O", "O", "O", "O", "O", "O", "O", "O", "O", "O", "O", "O", "O", "O", "O", "O", "O", "O", "Ta", "Ta", "Ta", "Ta", "Ta", "Ta", "Ta", "Ta", "Ta", "Ta", "Ta", "K", "K", "K", "K", "K", "K", "K", "K", "K", "K", "K", "O", "O", "O", "O", "O", "O", "O", "O", "O", "O", "O", "O", "O", "O", "O", "O", "O", "O", "O", "O", "O", "O", "O", "O", "O", "O", "O", "O", "O", "O", "O", "O", "O", "O", "O", "O", "O", "O", "O", "Sn", "Sn", "Sn", "Sn", "Sn", "Sn", "Sn", "Sn", "Sn", "Sn", "Sn", "Sn", "Sn", "Sr", "Sr", "Sr", "Ca", "Ca", "Ca", "Sr", "Sr", "Sr", "Sr", "Ca", "Ca", "Ca"], "cell": [[5.524, 0.0, 0.0], [0.0, 5.524, 0.0], [0.0, 0.0, 48.714898]], "positions": [[1.378832, 1.383162, 48.714002], [1.378832, 1.383162, 8.042561], [1.378832, 1.383162, 16.086017], [4.140832, 1.378838, 8.044352], [4.140832, 1.378838, 16.087808], [1.383168, 4.145162, 48.714002], [1.383168, 4.145162, 8.042561], [1.383168, 4.145162, 16.086017], [4.145168, 4.140838, 8.044352], [4.145168, 4.140838, 16.087808], [0.00083, 0.000186, 2.010864], [0.00083, 0.000186, 10.05432], [0.00083, 0.000186, 18.097776], [2.76117, 2.762186, 2.010864], [2.76117, 2.762186, 10.05432], [2.76117, 2.762186, 18.097776], [1.378832, 1.383162, 4.022624], [1.378832, 1.383162, 12.06608], [1.378832, 1.383162, 20.109536], [4.140832, 1.378838, 4.020832], [4.140832, 1.378838, 12.064288], [4.140832, 1.378838, 20.107744], [1.383168, 4.145162, 4.022624], [1.383168, 4.145162, 12.06608], [1.383168, 4.145162, 20.109536], [4.145168, 4.140838, 4.020832], [4.145168, 4.140838, 12.064288], [4.145168, 4.140838, 20.107744], [5.52317, 5.523814, 6.032592], [5.52317, 5.523814, 14.076048], [2.76283, 2.761814, 6.032592], [2.76283, 2.761814, 14.076048], [2.76283, 2.761814, 22.119504], [0.0, 0.0, -0.0], [0.0, 0.0, 8.043456], [0.0, 0.0, 16.086912], [2.762, 2.762, 8.043456], [2.762, 2.762, 16.086912], [0.0, 0.0, 4.021728], [0.0, 0.0, 12.065184], [0.0, 0.0, 20.10864], [2.762, 2.762, 4.021728], [2.762, 2.762, 12.065184], [2.762, 2.762, 20.10864], [2.761977, 5.523997, 2.010864], [2.761977, 5.523997, 10.05432], [2.761977, 5.523997, 18.097776], [2.3e-05, 2.761997, 2.010864], [2.3e-05, 2.761997, 10.05432], [2.3e-05, 2.761997, 18.097776], [2.762023, 3e-06, 6.032592], [2.762023, 3e-06, 14.076048], [5.523977, 2.762003, 6.032592], [5.523977, 2.762003, 14.076048], [5.523977, 2.762003, 22.119504], [1.078487, 1.681029, 23.760077], [1.078487, 1.681029, 31.943275], [1.078487, 1.681029, 40.126473], [3.851863, 1.094575, 24.401192], [3.851863, 1.094575, 32.58439], [3.851863, 1.094575, 40.767588], [3.851863, 1.094575, 0.235888], [1.672137, 4.429425, 23.929416], [1.672137, 4.429425, 32.112614], [1.672137, 4.429425, 40.295812], [4.445513, 3.842971, 24.570531], [4.445513, 3.842971, 32.753729], [4.445513, 3.842971, 40.936927], [4.445513, 3.842971, 0.405227], [0.345582, 0.229112, 26.211103], [0.345582, 0.229112, 34.394301], [0.345582, 0.229112, 42.577499], [2.300622, 2.757235, 26.211103], [2.300622, 2.757235, 34.394301], [2.300622, 2.757235, 42.577499], [1.078487, 1.681029, 28.662129], [1.078487, 1.681029, 36.845327], [1.078487, 1.681029, 45.028525], [3.851863, 1.094575, 28.021015], [3.851863, 1.094575, 36.204213], [3.851863, 1.094575, 44.387411], [1.672137, 4.429425, 28.492791], [1.672137, 4.429425, 36.675989], [1.672137, 4.429425, 44.859187], [4.445513, 3.842971, 27.851676], [4.445513, 3.842971, 36.034874], [4.445513, 3.842971, 44.218072], [5.178418, 5.294888, 22.119504], [5.178418, 5.294888, 30.302702], [5.178418, 5.294888, 38.4859], [5.178418, 5.294888, 46.669098], [3.223378, 2.766765, 30.302702], [3.223378, 2.766765, 38.4859], [3.223378, 2.766765, 46.669098], [0.0, 0.0, 24.165304], [0.0, 0.0, 32.348502], [0.0, 0.0, 40.5317], [2.762, 2.762, 24.165304], [2.762, 2.762, 32.348502], [2.762, 2.762, 40.5317], [2.762, 2.762, 0.0], [0.0, 0.0, 28.256903], [0.0, 0.0, 36.440101], [0.0, 0.0, 44.623299], [2.762, 2.762, 28.256903], [2.762, 2.762, 36.440101], [2.762, 2.762, 44.623299], [2.805162, 5.332529, 26.211103], [2.805162, 5.332529, 34.394301], [2.805162, 5.332529, 42.577499], [5.50533, 2.559614, 26.211103], [5.50533, 2.559614, 34.394301], [5.50533, 2.559614, 42.577499], [2.718838, 0.191471, 22.119504], [2.718838, 0.191471, 30.302702], [2.718838, 0.191471, 38.4859], [2.718838, 0.191471, 46.669098], [0.01867, 2.964386, 30.302702], [0.01867, 2.964386, 38.4859], [0.01867, 2.964386, 46.669098]]}, "structure_after_relaxing_A": {"symbols": ["O", "O", "O", "O", "O", "O", "O", "O", "O", "O", "O", "O", "O", "O", "O", "O", "O", "O", "O", "O", "O", "O", "O", "O", "O", "O", "O", "O", "O", "O", "O", "O", "O", "Ta", "Ta", "Ta", "Ta", "Ta", "Ta", "Ta", "Ta", "Ta", "Ta", "Ta", "K", "K", "K", "K", "K", "K", "K", "K", "K", "K", "K", "O", "O", "O", "O", "O", "O", "O", "O", "O", "O", "O", "O", "O", "O", "O", "O", "O", "O", "O", "O", "O", "O", "O", "O", "O", "O", "O", "O", "O", "O", "O", "O", "O", "O", "O", "O", "O", "O", "O", "Sn", "Sn", "Sn", "Sn", "Sn", "Sn", "Sn", "Sn", "Sn", "Sn", "Sn", "Sn", "Sn", "Sr", "Sr", "Sr", "Ca", "Ca", "Ca", "Sr", "Sr", "Sr", "Sr", "Ca", "Ca", "Ca"], "cell": [[5.524, 0.0, 0.0], [0.0, 5.524, 0.0], [0.0, 0.0, 48.714898]], "positions": [[1.14924, 1.57016, 48.372517], [1.378832, 1.383162, 8.042561], [1.372655, 1.38995, 16.069418], [4.140832, 1.378838, 8.044352], [4.137033, 1.383416, 16.085977], [1.550067, 4.365303, 48.521227], [1.383168, 4.145162, 8.042561], [1.379985, 4.150758, 16.07341], [4.145168, 4.140838, 8.044352], [4.141504, 4.145624, 16.093287], [0.085358, 0.034216, 1.98812], [0.00083, 0.000186, 10.05432], [0.021163, 0.014286, 18.085136], [2.687229, 2.735817, 2.055114], [2.76117, 2.762186, 10.05432], [2.727764, 2.758827, 18.083746], [1.389588, 1.363163, 4.071787], [1.378832, 1.383162, 12.06608], [1.459583, 1.305462, 20.181166], [4.154786, 1.374901, 4.015058], [4.140832, 1.378838, 12.064288], [4.195349, 1.455971, 20.057348], [1.373119, 4.133005, 4.051934], [1.383168, 4.145162, 12.06608], [1.316701, 4.102629, 20.122857], [4.147143, 4.145051, 3.994736], [4.145168, 4.140838, 12.064288], [4.035342, 4.253802, 20.04516], [5.512054, 5.516951, 6.035477], [5.52317, 5.523814, 14.076048], [2.775674, 2.76388, 6.041886], [2.76283, 2.761814, 14.076048], [2.864635, 2.795215, 22.05339], [-0.028574, 0.003051, 0.013818], [0.0, 0.0, 8.043456], [-0.001065, 0.004887, 16.076576], [2.762, 2.762, 8.043456], [2.757327, 2.765726, 16.077704], [0.012777, -0.002554, 4.045224], [0.0, 0.0, 12.065184], [-0.01582, 0.012651, 20.096164], [2.764238, 2.755335, 4.006476], [2.762, 2.762, 12.065184], [2.762761, 2.784207, 20.097784], [2.776518, 5.497749, 2.038604], [2.761977, 5.523997, 10.05432], [2.754145, 5.537571, 18.062011], [0.002542, 2.745984, 2.037995], [2.3e-05, 2.761997, 10.05432], [-0.006199, 2.773946, 18.074505], [2.766447, -0.002928, 6.037507], [2.762023, 3e-06, 14.076048], [5.5259, 2.760082, 6.037021], [5.523977, 2.762003, 14.076048], [5.518904, 2.791595, 22.141099], [1.125956, 1.620802, 24.029994], [1.078487, 1.681029, 31.943275], [1.075342, 1.687052, 40.127033], [3.857678, 1.05601, 24.235138], [3.851863, 1.094575, 32.58439], [3.844519, 1.093851, 40.754056], [3.959612, 1.155905, -0.000203], [1.715008, 4.434857, 24.024316], [1.672137, 4.429425, 32.112614], [1.671237, 4.43456, 40.309461], [4.431777, 3.839688, 24.543678], [4.445513, 3.842971, 32.753729], [4.442927, 3.8478, 40.942672], [4.391163, 3.948221, 0.055104], [0.281574, 0.201626, 26.244554], [0.345582, 0.229112, 34.394301], [0.321972, 0.244965, 42.572786], [2.386473, 2.732647, 26.246886], [2.300622, 2.757235, 34.394301], [2.311494, 2.74111, 42.571959], [1.088604, 1.680457, 28.655335], [1.078487, 1.681029, 36.845327], [1.041127, 1.706172, 45.015022], [3.842678, 1.065377, 28.080502], [3.851863, 1.094575, 36.204213], [3.823845, 1.076285, 44.438771], [1.693133, 4.431088, 28.480112], [1.672137, 4.429425, 36.675989], [1.678967, 4.455012, 44.798396], [4.486177, 3.810519, 27.890964], [4.445513, 3.842971, 36.034874], [4.442516, 3.837041, 44.250436], [5.39168, 5.480162, 22.055455], [5.18916, 5.287625, 30.315574], [5.178418, 5.294888, 38.4859], [5.279807, 5.345026, 46.682212], [3.226617, 2.77207, 30.318762], [3.223378, 2.766765, 38.4859], [3.128265, 2.808445, 46.646538], [0.026581, -0.032965, 24.195568], [0.0, 0.0, 32.348502], [-0.004266, 0.00638, 40.526937], [2.76071, 2.737403, 24.199785], [2.762, 2.762, 32.348502], [2.76321, 2.764891, 40.525857], [2.761055, 2.775091, -0.006818], [0.004473, -0.008251, 28.28006], [0.0, 0.0, 36.440101], [-0.002487, 0.005525, 44.613263], [2.789547, 2.760884, 28.281385], [2.762, 2.762, 36.440101], [2.737702, 2.759127, 44.613583], [2.812846, 5.370672, 26.210627], [2.805162, 5.332529, 34.394301], [2.802636, 5.341976, 42.573791], [5.579024, 2.571024, 26.214132], [5.50533, 2.559614, 34.394301], [5.512026, 2.579655, 42.583859], [2.746131, 0.064811, 22.14487], [2.722186, 0.187511, 30.30773], [2.718838, 0.191471, 38.4859], [2.725813, 0.132898, 46.664751], [0.022803, 2.957665, 30.29538], [0.01867, 2.964386, 38.4859], [-0.0416, 2.928597, 46.707053]]}}, "run_times": ["r²SCAN relaxation of a strained layer in the DFT code, 4 runs (20 atoms): 23 to 43 s each on 16 vCPUs (AMD EPYC).", "r²SCAN bands and permittivity of a strained layer in the DFT code, 2 runs (20 atoms): 101 to 127 s each on 16 vCPUs (AMD EPYC, Intel Xeon).", "r²SCAN, HSE06, dielectric-dependent hybrid and spin–orbit levels of a strained layer in the DFT code, 2 runs (20 atoms): 114 to 190 s each on 16 vCPUs (AMD EPYC, Intel Xeon).", "r²SCAN relaxation of the superlattice (120 atoms): 593 s on 16 vCPUs (Intel Xeon)."]}